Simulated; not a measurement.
{"formula": "MgHg2S3", "space_group": "Imm2", "property": "Seebeck coefficient against doping and temperature", "of": {"carriers": "holes"}, "method": {"name": "Boltzmann equation at a constant relaxation time, on r²SCAN's bands with spin–orbit coupling and without rVV10", "program": "The DFT code and BoltzTraP2 26.3.1", "known_error": "In our tests on 18 doped crystals with gaps under 1 eV in r²SCAN, it missed 76 measured coefficients by 24 μV/K in the median, and nine in ten by under 100."}, "notes": ["BoltzTraP2 interpolated the bands from 338 k-points that symmetry leaves distinct, and misses further points near the edges by about 2 meV.", "Each mass is that of one parabolic band with as many holes and the same conductivity or Seebeck coefficient. Those are of the holes alone, and count the undoped crystal's own among them.", "The values without an axis are for grains of all orientations side by side.", "While one sign of carrier conducts, the coefficient depends on how the relaxation time changes with energy, and not on its length. The second set of values has scattering in proportion to the density of states, which in doped crystals missed measurements by more, nearly always falling short, and sometimes had the wrong sign.", "Doping only moves the Fermi level in the static crystal's bands, which is crude at 10²¹ per cm³. Phonon drag and polarons are left out, and whether the crystal can be so doped or so heated isn't calculated.", "The remaining notes are on the crystal's structure and ground state.", "Without spin–orbit coupling, a narrow gap in r²SCAN+rVV10 of a compound of Sb, Te, Hg or Tl can be too wide as well as too narrow."], "caution": "Some of these results are doubtful; see the notes after them.", "values": {"net_doping_per_cm3": [1e+18, 1e+19, 1e+20, 1e+21], "seebeck_coefficient_microvolt_per_K": {"300 K": [523, 328, 162, 66], "600 K": [655, 458, 270, 119], "900 K": [640, 526, 332, 159]}, "seebeck_coefficient_with_scattering_by_density_of_states_microvolt_per_K": {"300 K": [445, 250, 84, 38], "600 K": [558, 362, 179, 68], "900 K": [-304, 405, 245, 98]}, "seebeck_coefficient_by_axis_microvolt_per_K": {"a": {"300 K": [512, 317, 149, 55], "600 K": [634, 437, 249, 103], "900 K": [648, 505, 312, 143]}, "b": {"300 K": [594, 401, 235, 90], "600 K": [731, 533, 338, 152], "900 K": [612, 584, 388, 194]}, "c": {"300 K": [541, 347, 180, 73], "600 K": [675, 477, 288, 126], "900 K": [639, 538, 344, 161]}}, "conductivity_over_relaxation_time_1e18_per_ohm_m_s": {"300 K": [0.037, 0.37, 3.3, 27], "600 K": [0.03, 0.3, 2.9, 26], "900 K": [0.029, 0.27, 2.7, 25]}, "conductivity_over_relaxation_time_by_axis_1e18_per_ohm_m_s": {"a": {"300 K": [0.082, 0.8, 6.8, 44], "600 K": [0.059, 0.58, 5.5, 41], "900 K": [0.05, 0.47, 4.6, 38]}, "b": {"300 K": [0.0065, 0.065, 0.75, 13], "600 K": [0.01, 0.1, 1.1, 14], "900 K": [0.014, 0.13, 1.3, 15]}, "c": {"300 K": [0.024, 0.24, 2.3, 23], "600 K": [0.023, 0.23, 2.3, 23], "900 K": [0.024, 0.22, 2.2, 22]}}, "undoped_seebeck_coefficient_microvolt_per_K": {"600 K": -552, "900 K": -360}, "undoped_seebeck_coefficient_with_scattering_by_density_of_states_microvolt_per_K": {"600 K": -789, "900 K": -518}, "undoped_seebeck_coefficient_by_axis_microvolt_per_K": {"a": {"600 K": -384, "900 K": -264}, "b": {"600 K": -740, "900 K": -466}, "c": {"600 K": -604, "900 K": -386}}, "undoped_conductivity_over_relaxation_time_1e18_per_ohm_m_s": {"600 K": 0.00045, "900 K": 0.019}, "undoped_conductivity_over_relaxation_time_by_axis_1e18_per_ohm_m_s": {"a": {"600 K": 0.00055, "900 K": 0.023}, "b": {"600 K": 0.00038, "900 K": 0.016}, "c": {"600 K": 0.0004, "900 K": 0.017}}, "undoped_carriers_of_each_sign_per_cm3": {"600 K": 2200000000000000.0, "900 K": 1e+17}, "fermi_level_below_the_valence_band_top_eV": {"300 K": [-0.09, -0.03, 0.05, 0.19], "600 K": [-0.25, -0.13, -0.01, 0.18], "900 K": [-0.44, -0.26, -0.08, 0.15]}, "conductivity_mass_in_electron_masses": {"300 K": [0.75, 0.76, 0.86, 1.1], "600 K": [0.93, 0.93, 0.96, 1.1], "900 K": [1.0, 1.0, 1.0, 1.1]}, "seebeck_mass_in_electron_masses": {"300 K": [1.3, 1.3, 1.5, 2.3], "600 K": [1.7, 1.8, 1.9, 2.2], "900 K": [2.0, 2.0, 2.0, 2.2]}, "highest_power_factor_over_relaxation_time_1e10_W_per_m_K2_s": {"300 K": 12, "600 K": 37, "900 K": 62}, "doping_at_that_power_factor_per_cm3": {"300 K": 6e+20, "600 K": 9e+20, "900 K": 1e+21}, "seebeck_coefficient_at_that_power_factor_microvolt_per_K": {"300 K": 85, "600 K": 123, "900 K": 159}, "with_a_coefficient_of_at_least_100_microvolt_per_K": {"highest_power_factor_over_relaxation_time_1e10_W_per_m_K2_s": {"300 K": 12}, "doping_at_that_power_factor_per_cm3": {"300 K": 4e+20}, "seebeck_coefficient_at_that_power_factor_microvolt_per_K": {"300 K": 101}}, "gap_of_these_bands_eV": 0.96}, "structure": {"cell": {"a": 4.125, "b": 12.313, "c": 5.781}, "sites": [["Mg", "2a", 0, 0, 0], ["Hg", "4d", 0, 0.3348, 0.0057], ["S", "2b", 0, 0.5, 0.2739], ["S", "4d", 0, 0.161, 0.2455]], "relaxed_in": "r²SCAN+rVV10", "starting_structure": "a calculated one from the Alexandria database"}, "ground_state": {"method": "r²SCAN+rVV10", "program": "dft", "energy_above_hull_meV_per_atom": 54, "magnetic_order": "none"}, "notes_on_the_results": {"notes": ["The undoped crystal's own electrons and holes change the coefficient by 10 μV/K or more up to 10¹⁸ per cm³ at 900 K, and the second set's often at heavier doping and lower temperature too. Those values hang on the gap, and on giving electrons and holes the same relaxation time. r²SCAN usually makes a gap too narrow. HSE06 gives these bands a gap of 1.53 eV.", "The bands have a gap of 0.96 eV, against a gap of 0.97 eV without spin–orbit coupling.", "Within 0.3 eV of their top, the valence bands have maxima at Γ (one valley), at Γ (one valley, 0.09 eV lower) and at Γ (one valley, 0.17 eV lower).", "The undoped values hang on the gap, and the coefficient above all on the assumption that electrons and holes have the same relaxation time. At 600 K they hold only for a perfect crystal, since a real one's defects can outnumber so few carriers. At 600 K the coefficient can be tens of μV/K off, since the sums count no state over 18 kT from the Fermi level. At 300 K the gap is too wide for the sums to give them.", "The highest power factor is sought among the dopings of 10¹⁷ to 10²¹ per cm³ that give the coefficient the carriers' own sign, and leave the Fermi level within 0.5 eV of the gap. At 900 K it is still rising at one of those limits. At 300 K its coefficient is under 100 μV/K in size, so the carriers' own conduction of heat would leave a poor thermoelectric."]}, "run_times": {"this_property": ["r²SCAN single point, 2 runs (6 atoms): 4 s (64 k-points) and 12 s (243 k-points) on 4 vCPUs (Intel Xeon 6975P-C).", "r²SCAN single point with band energies (6 atoms, 144 k-points, bands at 162 k-points): 7 s on 16 vCPUs (AMD EPYC).", "r²SCAN single point with band energies (6 atoms, 144 k-points, bands at 4 k-points): 7 s on 4 vCPUs (Intel Xeon Platinum 8488C).", "r²SCAN+SOC single point with band energies, 4 runs (6 atoms, 135 k-points): from 9 s (bands at 30 k-points) to 26 s (bands at 140 k-points) on 16 vCPUs (AMD EPYC), summing to 72 s.", "BoltzTraP2, band interpolation and Boltzmann transport (6 atoms, 10 bands, 338 irreducible k-points): 22 s on 4 vCPUs (AMD EPYC).", "BoltzTraP2, band interpolation and search for valleys (6 atoms, 10 bands, 338 irreducible k-points): 18 s on 4 vCPUs (AMD EPYC).", "Together these used 25 vCPU-minutes."]}}